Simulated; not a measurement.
{"property": "XPS core-level shifts at a defect", "host": "4H-SiC", "formula": "SiC", "space_group": "P6_3mc", "defect": "As on a site of Si next to Ga on a site of Si", "symbol": "As_Si–Ga_Si(0)", "charge": 0, "series": ["Core-level shifts of As in 4H-SiC", "Core-level shifts of Ga in 4H-SiC", "Core-level shifts of the host's atoms around a guest on a site of Si next to Ga on a site of Si in 4H-SiC"], "method": "Every value is calculated by DFT, and not measured, in the plane-wave PAW program VASP 6.6.1. The cell has 160 sites, on a lattice from r²SCAN in our DFT code, with one mean-value k-point, a cutoff of 410 eV, a finer grid for the density than usual and the PAW files As_GW, C, Ga_d_GW and Si_GW. The start is the lowest state of this charge in an earlier search of many sites, shapes and spins, in r²SCAN and HSE06. Its relaxation is in the meta-GGA r²SCAN, as a closed shell. That state's bonds, charges and core levels are used to choose at most three atoms, within 5.5 Å of the defect. On that structure, r²SCAN, the screened hybrid HSE06 and the GGA PBEsol give each one's binding energy as the difference of two total energies (ΔSCF), without and with a whole core hole. Its electron leaves the cell, the valence electrons relax, and the atoms and the other core electrons are held. The hole has no spin, and there is no spin–orbit coupling. Such an energy holds a constant of the PAW file, so only its shift is given, from a reference in the same supercell. Our own code aligns each cell with the perfect one by its far atoms' core levels, and takes out the potential of a charged defect's images, as Kumagai and Oba's point charges (Phys. Rev. B 89, 195205) in the crystal's calculated static permittivity. Bader charges are from critic2, with the smooth valence density summed in the whole density's basins, so they can differ from all-electron ones. The warm-ups start from neutral atoms' density, which in a charged cell draws a harmless warning from VASP's mixer (BRMIX).", "definitions": "A positive shift is to a higher binding energy. It's that between two peaks of one sample, with one Fermi level, in the limit of few defects. A defect that moves the Fermi level also moves all the peaks together, which isn't counted. A charged defect's own potential is counted, with no screening by free carriers or by a nearby defect of the other sign. The initial-state part is from the Kohn–Sham core level in the ground state, and the screening part is the rest, which is negative where the electrons screen the hole better than at the reference. The final state is the one that an SCF with a closed shell reached, and there are no satellites, widths or intensities. Few atoms lie beside a dilute defect, so a shift doesn't show that its peak could be seen. A small v is a vacancy.", "lab_check": "This method missed its lab check, whose mark was a mean miss of 25%. On 36 shifts of a host's atom with one or two known bonds changed, r²SCAN's mean miss was 0.63 eV, or 56% of the measured shifts' mean size (59% in HSE06 and 52% in PBEsol). Of the 34 that were measured at 0.3 eV or more, it gave 33 the right sign and 1 almost no shift, but it gave the smaller shift of Si–H in silicon the wrong sign. All are lines of O, C, Si, Ge or As, so no metal's line was checked, and none was measured at a lone defect in a bulk crystal. They are of the same bond at a surface, at an interface or in a film, where its strain, screening and charge differ. Our shift was too large in 13 of the 14 where our defect was charged (mostly O–H), and too small in 15 of the 22 where it was neutral. On 6 shifts between two forms of a guest, mostly in heavily doped or implanted samples, r²SCAN's mean miss was 2.55 eV (89%), with every sign right. Most of that miss is from two shifts in SiO₂ between forms of opposite charge, which it made about 2.5 times too large.", "known_error": "In our tests in r²SCAN, a cell about twice as large moved 35 shifts at 16 charged defects by a mean 0.02 eV (1.5% of their mean size) and at most 0.08, and 12 shifts at 6 neutral ones by a mean 0.04 eV (6%) and at most 0.15, at a deep defect in silicon. A cutoff of 600 eV with harder PAW files for the light elements moved 20 shifts by a mean 0.01 eV (0.7%). Like atoms' core levels in the perfect cells differ by up to 0.04 eV, and mostly by under 0.01, so a shift of under 0.1 eV means little. Searching 61 defects again, with three times the random moves, found a lower state at 7 of their 183 stable charges (4%).", "notes": ["This PAW file for As freezes the shallow 3d shell that holds the hole, which can put its shifts off, above all beside O or F. "], "lines": [{"line": "As 3d", "atom": "As1", "which": "the defect's own As", "neighbours_in_r²SCAN": "4 C at 1.89 to 1.93 Å", "Bader_charge_in_r²SCAN_e": 1.35, "against": "the line of As_Si(+1) in the same crystal", "shift_eV": {"r²SCAN": -0.5, "HSE06": -0.51, "PBEsol": -0.49}, "agreement_between_methods": "The three methods agree on the sign. They span 0.02 eV, or 4% of their mean size.", "parts_in_r²SCAN_eV": {"initial_state": -0.5, "screening": 0.0}, "alignment_and_images_included_in_r²SCAN_eV": -0.35, "reference_sites_in_r²SCAN": [{"neighbours": "4 C at 1.92 Å", "Bader_charge_e": 1.34}]}, {"line": "Ga 2p", "atom": "Ga2", "which": "the defect's own Ga", "neighbours_in_r²SCAN": "4 C at 1.99 to 2.01 Å", "Bader_charge_in_r²SCAN_e": 1.26, "against": "the line of Ga_Si(-1) in the same crystal", "shift_eV": {"r²SCAN": 0.44, "HSE06": 0.44, "PBEsol": 0.43}, "agreement_between_methods": "The three methods agree on the sign. They span 0.01 eV, or 2% of their mean size.", "parts_in_r²SCAN_eV": {"initial_state": 0.44, "screening": 0.0}, "alignment_and_images_included_in_r²SCAN_eV": 0.34, "reference_sites_in_r²SCAN": [{"neighbours": "4 C at 2.00 to 2.01 Å", "Bader_charge_e": 1.25}]}, {"line": "C 1s", "atom": "C3", "which": "the C whose bonds the defect changes most, or one of several such, which is on or near a site of its own, 1.9 Å from the nearest part of the defect", "neighbours_in_r²SCAN": "2 Si at 1.86 Å, 1 As at 1.89 Å and 1 Ga at 2.01 Å", "Bader_charge_in_r²SCAN_e": -2.06, "against": "the line of C on the same kind of site in the perfect crystal", "shift_eV": {"r²SCAN": 0.2, "HSE06": 0.2, "PBEsol": 0.21}, "shift_from_the_mean_line_of_all_its_sites_eV": {"r²SCAN": 0.22, "HSE06": 0.23, "PBEsol": 0.24}, "agreement_between_methods": "The three methods agree on the sign. They span 0.01 eV, or 5% of their mean size.", "parts_in_r²SCAN_eV": {"initial_state": 0.36, "screening": -0.16}, "alignment_and_images_included_in_r²SCAN_eV": -0.01, "reference_sites_in_r²SCAN": [{"share": 0.5, "neighbours": "4 Si at 1.88 to 1.90 Å", "Bader_charge_e": -2.77, "shift_from_the_mean_eV": -0.03}, {"is_this_atom's": true, "share": 0.5, "neighbours": "4 Si at 1.89 Å", "Bader_charge_e": -2.77, "shift_from_the_mean_eV": 0.03}]}], "structure_in_r²SCAN": {"shape": "One As lies on a 4-fold site of Si, with 4 C at 1.89 to 1.93 Å. One Ga lies on a 4-fold site of Si, with 4 C at 1.99 to 2.01 Å. Those two atoms are 3.12 Å apart. The site of Si that holds As is of kind 1 of 2, which has 4 C at 1.88 to 1.89 Å in the perfect crystal. The site of Si that holds Ga is of kind 2 of 2, which has 4 C at 1.89 to 1.90 Å in the perfect crystal.", "largest_force_eV_per_Å": 0.02, "triplet_above_the_closed_shell_at_this_structure_and_k_point_eV": 2.97, "nearest_and_most_shifted_atoms": {"columns": "atom, x, y and z (Å from the defect's middle), Bader charge (e), and initial-state shift (eV; As 3d, C 1s, Ga 2p and Si 2p) from its own site in the perfect crystal, or for one of the defect's own atoms from its reference", "rows": ["As1 0.000 -0.909 -1.266 +1.35 -0.50", "Ga2 0.000 0.909 1.266 +1.26 +0.44", "C3 -0.002 -0.993 0.619 -2.06 +0.36", "C4 0.000 -2.718 -1.930 -2.29 +0.81", "C5 -1.568 0.009 -1.914 -2.28 +0.85", "C6 1.568 0.010 -1.912 -2.28 +0.85", "C7 -0.001 0.881 3.256 -2.55 -0.52", "C8 -1.631 1.820 0.575 -2.56 -0.51", "C9 1.631 1.823 0.576 -2.56 -0.50", "Si10 -1.554 3.545 1.235 +2.77 -0.22", "Si11 1.554 3.549 1.235 +2.77 -0.22", "Si12 1.532 1.766 3.777 +2.79 -0.22", "Si13 -1.533 1.767 3.778 +2.79 -0.22", "Si14 3.087 0.899 1.236 +2.77 -0.19", "Si15 -3.087 0.898 1.235 +2.77 -0.19", "Si16 1.551 -1.804 1.249 +2.78 -0.06"]}, "references": {"As_Si(+1)": "One As lies on a 4-fold site of Si, with 4 C at 1.92 Å. The site of Si that holds As is of kind 1 of 2, which has 4 C at 1.88 to 1.89 Å in the perfect crystal.", "Ga_Si(-1)": "One Ga lies on a 4-fold site of Si, with 4 C at 2.00 to 2.01 Å. The site of Si that holds Ga is of kind 2 of 2, which has 4 C at 1.89 to 1.90 Å in the perfect crystal."}, "primitive_cell_Å": ["3.0779 0.0000 0.0000", "-1.5390 2.6655 0.0000", "0.0000 0.0000 10.0772"], "supercell_matrix": [[0, 4, 0], [2, -1, -1], [-5, -2, 0]], "nearest_image_Å": 12.3}, "run_times": ["r²SCAN relaxation in VASP, with core levels and a triplet's single point, 3 runs (160 atoms): 311 to 367 s each on 16 vCPUs (AMD EPYC, Intel Xeon).", "r²SCAN relaxation of the perfect cell in VASP, with core levels (160 atoms): 178 s on 16 vCPUs (AMD EPYC).", "r²SCAN single point in VASP, and its Bader charges in critic2, 4 runs (160 atoms): 277 to 429 s each on 16 vCPUs (AMD EPYC, Intel Xeon).", "r²SCAN single points without a core hole and with each, in VASP, from a semilocal warm-up, 4 runs (160 atoms): 264 to 760 s each on 16 vCPUs (AMD EPYC, Intel Xeon).", "HSE06 single point without a core hole, in VASP, from a semilocal warm-up, 4 runs (160 atoms): 359 to 788 s each on 16 vCPUs (AMD EPYC, Intel Xeon).", "HSE06 single point with a core hole, in VASP, from a semilocal warm-up, 7 runs (160 atoms): 405 to 908 s each on 16 vCPUs (AMD EPYC, Intel Xeon).", "PBEsol single points without a core hole and with each, in VASP, from a semilocal warm-up, 4 runs (160 atoms): 139 to 373 s each on 16 vCPUs (AMD EPYC, Intel Xeon).", "PBEsol single point without a core hole, in VASP, from a semilocal warm-up (160 atoms): 79 s on 16 vCPUs (AMD EPYC)."]}